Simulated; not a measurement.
{"formula": "Au2CuAl", "space_group": "P4/mmm", "property": "plasma frequency and Fermi velocity", "method": {"name": "r²SCAN", "program": "The DFT code and BoltzTraP2 26.3.1", "known_error": "In our tests on 28 metals, its plasma frequencies missed the measured ones by 13% in the median and were mostly too high, most of all in the magnets Fe and FeSn, at 1.7 and 2.6 times the measured."}, "notes": ["BoltzTraP2 interpolated the bands from 308 irreducible k-points. The sums over the Fermi surface are at 300 K, without spin–orbit coupling. The plasma frequency is Drude's, unscreened. All electrons are taken to have one mean free path λ, which isn't calculated. Correlations that make electrons heavier are left out."], "structure": {"cell": {"a": 4.274, "c": 3.327}, "sites": [["Au", "2e", 0, 0.5, 0.5], ["Cu", "1a", 0, 0, 0], ["Al", "1c", 0.5, 0.5, 0]], "relaxed_in": "r²SCAN", "starting_structure": "a calculated one from the Open Quantum Materials Database"}, "values": {"plasma_frequency_eV": 8.13, "rms_fermi_velocity_1e5_m_per_s": 12.3, "resistivity_times_mean_free_path_1e-16_ohm_m2": 9.3, "lowest_plasma_frequency_eV": 7.6, "highest_plasma_frequency_eV": 8.39, "resistivity_times_mean_free_path_along_best_axis_1e-16_ohm_m2": 8.8, "resistivity_times_mean_free_path_along_worst_axis_1e-16_ohm_m2": 10.5}, "ground_state": {"method": "r²SCAN", "program": "dft", "energy_above_hull_meV_per_atom": 23, "magnetic_order": "none"}, "notes_on_the_results": {"notes": ["The plasma frequency is 8.39 eV in the ab plane and 7.60 along c, with a root mean square of 8.13. On their own k-mesh, these sums have 0.25 states per eV and atom at the Fermi level.", "The resistivity times λ is 8.80 × 10⁻¹⁶ Ω m² in the ab plane and 10.5 along c, with a harmonic mean of 9.30.", "The remaining notes are on the crystal's structure and ground state.", "The crystal lies 23 meV per atom above another structure of this formula, one from the Materials Project in space group Fm-3m."]}, "run_times": {"this_property": ["r²SCAN single point with band energies, 3 runs (4 atoms, 700 k-points): from 9 s (bands at 125 k-points) to 27 s (bands at 320 k-points) on 4 vCPUs (Intel Xeon), summing to 47 s.", "BoltzTraP2, band interpolation and Boltzmann transport, 2 runs (4 atoms, 3 bands): 8 s (125 irreducible k-points) and 9 s (308 irreducible k-points) on 4 vCPUs (AMD EPYC).", "Together these used 4.3 vCPU-minutes."]}}